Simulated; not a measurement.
{"title": "Selective deposition: binding and first reactions of Ru(EtCp)₂ [bis(ethylcyclopentadienyl)ruthenium] on bare NiAl(110)", "notation": "A star marks what is bound to the surface. EtCp is ethylcyclopentadienyl.", "series": [{"series": "Selective deposition: Ru(EtCp)₂ [bis(ethylcyclopentadienyl)ruthenium] on each surface", "what_changes": "the surface"}, {"series": "Selective deposition: each precursor on bare NiAl(110)", "what_changes": "the precursor"}], "method": {"slab": "The slab was cut from the bulk crystal, with 4 atomic layers. The lowest 2 are held at the bulk's places. For this record DFT relaxed all but the 32 held atoms of the slab's 64 (Al₃₂Ni₃₂), in a periodic cell of 11.43 by 9.90 Å at 125° (0.92 nm²) that is 27.5 Å high.", "dft": "Plane-wave PAW DFT, with a cutoff of 510 eV (around which the plane waves fade out), a 3×3 mesh of k-points centred on Γ, Gaussian smearing of 0.2 eV and a dipole correction. Each gas is one molecule in a box, at the same cutoff. Structures were converged on r²SCAN+rVV10's own forces, to 0.03 eV/Å unless a doubt says otherwise, by our optimiser, in which a learned potential only chooses the next point. Each energy is then a single point with a search for lower electronic states, magnetic ones included. The values in optB88-vdW, rev-vdW-DF2 and RPBE are such single points on r²SCAN+rVV10's structures, and not those methods' own minima or saddles. RPBE has no dispersion term, so can put a state that dispersion binds, as it does a large adsorbed molecule, far too high. The values on a finer k-mesh are single points on the same structures.", "search_for_poses": "Poses of the whole molecule were proposed by the learned potential PET-MAD-S 1.6.0 and another learned potential, from 240 starts and by brief heating. DFT relaxed 7 of the lowest. The bound state is the lowest that stayed whole, of those and of the reactions' own starts, and a lower one may exist.", "search_for_reactions": "The sorts of reaction were chosen by rule, from the molecule's groups and the face's sites. Each was searched with the potential PET-MAD (PET-MAD-S 1.6, learned from r²SCAN without spin), with D3(BJ) added, from many docked starts at a few sites of each kind and from the lowest poses, by climbing from half-made bonds and by driving them. DFT followed the likeliest paths of the likeliest sorts, going by their tops and by how firmly their products are held. A product is its own path's, and a lower one may lie at another site. A saddle has a negative curvature in DFT, and was followed down on both sides. No barrier was searched for between the gas, the bound state and a path's own start. A lower path, or another reaction altogether, may exist.", "warnings": "The optimiser's points go through the program's interface for dynamics, which can warn of a trajectory's energy whenever the search jumps to an unrelated structure. A real change of electronic state at a given structure shows against its single point, and is then listed as a doubt.", "states": "All of these are r²SCAN+rVV10's, unless a key names another method. An atom's number is its place in the cell, and a bonded neighbour is any atom within about 1.3 times the sum of the covalent radii, which at a saddle can be a mere contact. Energies count from the surface before the step, with any arriving gas far away. An imaginary wavenumber is from DFT's curvature along a direction that the optimiser's model gave, so its size is a lower limit. Where a molecule has no bound empty level, its LUMO is a state of its box. A d band's centre is taken from 10 eV below the Fermi level to 5 eV above. The dipole is the whole cell's, and is positive where its positive end is on top. Lists of vibrations hold the other atoms still, and so can give a smaller imaginary one. Positions are those of the molecule and the atoms that hold it, with the vacuum along +z."}, "known_errors": ["This method's transition states missed our check against measurements: r²SCAN+rVV10 put 18 of 19, mostly of small molecules on silicon and metals, lower against the gas than experiments do, and was off by 0.38 eV on average (76% of their mean size, or 3.7 decades in a rate at 250 °C), and rev-vdW-DF2 by 0.30 eV (59%). A second check judged r²SCAN+rVV10's mean errors by pass marks that we fixed beforehand. Its measurements are mostly of small molecules, and its desorptions mostly of weakly bound ones, near 200 K. The 55 free-energy barriers to desorption from metals were 22% off, mostly too high, which passes, but is no better than guessing one value for all (rev-vdW-DF2 was 30% off, mostly too low, and misses). Without Au and Ag r²SCAN+rVV10's error is 32%, which would miss. The 31 on bare oxides and graphite were 18% off, which passes (rev-vdW-DF2 was 29% off, and misses). The 20 prefactors of desorption were 1.5 decades off, mostly too high, which only just passes, but is no better than guessing one value for all. The 16 free-energy barriers to a first reaction on metals were 26% off, mostly too low, which misses (rev-vdW-DF2 was 26% off, mostly too low, and misses). The 14 free-energy barriers to a layer's decomposition on metals were 51% off, mostly too high, which misses, and is no better than guessing one value for all (rev-vdW-DF2 was 50% off, and misses). The worst was four times too high, in a perfect layer that left its fragments no free site, and 3 more layers gave no value. The 10 chances that a precursor reacts at a collision were 4.2 decades off, too high in 8, which misses, and is no better than guessing one value for all (rev-vdW-DF2 was 4.0 decades off, too high in 8, and misses). About half of those references are our estimates from the dose that saturates a face, whereas the calculation is for its best site. The 12 chances that H₂ or CH₄ reacts at a collision with a metal were 1.6 decades off, too high in 12, which passes (rev-vdW-DF2 was 1.0 decades off, too high in 10, and passes). The 43 full layers' densities were 27% off, which misses. On metals the outcome was right for 42 of 43 molecules that react on heating, and 18 of 27 that leave whole, which misses. Another 5 of its slowest cases hadn't ended. No rate was checked for a precursor of Mo, Ru or Hf, on a native oxide, or for any precursor on a layer.", "In r²SCAN+rVV10, 39 bound states moved by 0.02 eV on average (1% of the binding), and by 0.2 eV at most. The tops of 34 fastest reactions moved by 0.11 eV (11% of the barrier): four were lower by 0.1 to 0.5 eV, and three were higher, the worst by 0.8 and 1.2 eV. Once a slower reaction's top fell by 0.5 eV, which made it the fastest. Both searches share their potentials and their rules for sites, so they can miss the same path.", "Outside the rates, energies are electronic ones, extrapolated to no smearing, with no zero-point, thermal or entropy terms and no spin–orbit coupling. They hold for this slab and coverage, and the slab's size wasn't varied for this case.", "The face is one ideal slab, without steps, defects or impurities other than any that its description names, and it carries one such molecule in each cell.", "These are calculated steps on ideal slabs, and no forecast of whether or where a film grows, even where the methods agree. A rule that we built on such steps called 22 of 50 published cases of selective deposition rightly (44%), where always saying “no selectivity” gets 25."], "doubts": ["Some of these results are doubtful; see the notes after them."], "binding": {"value": {"quantity": "adsorption energy, which is negative where it binds. With its sign turned it's the barrier to desorption, if none lies in the way of adsorption", "eV": {"r²SCAN+rVV10": -0.92, "optB88-vdW": -1.09, "rev-vdW-DF2": -0.86, "RPBE": 0.38, "r²SCAN+rVV10 on a finer k-mesh": -0.92}, "agreement": "The slab's 3 methods with dispersion agree on the sign, and span 0.23 eV, or 25% of r²SCAN+rVV10's value. RPBE, without dispersion, has the opposite sign to r²SCAN+rVV10."}, "relaxed_poses_above_the_lowest_in_r²SCAN+rVV10_eV": "0.00, 0.00, 0.05, 0.12, 0.14, 0.18, 0.56. These are the relaxations' own energies, before any search for a lower magnetic state.", "held_by": "no bond or hydrogen bond, going by distances", "shortest_distances_Å": {"its H to the face's Ni": 2.37}, "states": {"the surface alone": {"bonded_neighbours_Å": {"Ni51": "Al41 2.38, Al43 2.38, Al57 2.48, Al58 2.48, Al64 2.48, Al59 2.48", "Ni54": "Al44 2.38, Al46 2.38, Al57 2.48, Al60 2.48, Al62 2.48, Al59 2.48"}, "bader_charges_e": {"Ni51": -1.81, "Ni54": -1.81}, "work_function_eV": 4.87, "d_band_centres_from_the_fermi_level_eV": {"Ni51": -1.75, "Ni54": -1.75}, "dipole_e_Å": 0.08}, "the free molecule": {"bonded_neighbours_Å": {"Ru65": "10 C at 2.18 to 2.19", "H79": "C70 1.08", "H89": "C82 1.08"}, "bader_charges_e": {"Ru65": 0.66, "H79": 0.03, "H89": 0.04}, "homo_lumo_gap_eV": {"r²SCAN+rVV10": 4.27}}, "the bound molecule": {"bonded_neighbours_Å": {"Ni51": "Al41 2.38, Al43 2.38, Al59 2.48, Al58 2.48, Al64 2.48, Al57 2.49", "Ni54": "Al46 2.38, Al44 2.38, Al62 2.48, Al60 2.49, Al59 2.49, Al57 2.49", "Ru65": "10 C at 2.17 to 2.20", "H79": "C70 1.08", "H89": "C82 1.08"}, "bader_charges_e": {"Ni51": -1.79, "Ni54": -1.77, "Ru65": 0.66, "H79": 0.03, "H89": 0.04, "sum over the atoms from the gas": -0.06}, "work_function_eV": 4.23, "dipole_e_Å": 0.4}}, "vibrations": {"method": "r²SCAN+rVV10, harmonic, with imaginary wavenumbers written as negative", "moving_atoms": "C14H18Ru", "zero_point_energy_less_the_reactants_eV": -0.03, "wavenumbers_per_cm": [3222, 3221, 3203, 3203, 3197, 3185, 3159, 3122, 3098, 3093, 3082, 3081, 3040, 3026, 3012, 3009, 2999, 2983, 1498, 1492, 1485, 1480, 1478, 1477, 1466, 1462, 1413, 1412, 1400, 1390, 1387, 1382, 1382, 1372, 1330, 1325, 1280, 1277, 1241, 1240, 1225, 1215, 1090, 1073, 1071, 1066, 1057, 1052, 1050, 1043, 1029, 1019, 987, 977, 918, 909, 898, 888, 866, 851, 847, 841, 830, 825, 813, 805, 786, 781, 676, 628, 614, 606, 598, 584, 476, 465, 422, 411, 379, 371, 356, 328, 268, 253, 233, 211, 188, 152, 127, 96, 78, 71, 51, 49, 34, 27, 23, 10, 7]}, "positions_Å": "Al41 4.29 4.04 10.04; Al43 7.14 4.04 10.04; Al44 4.28 8.08 10.04; Al46 7.15 8.08 10.04; Ni51 5.72 4.04 11.94; Ni54 5.72 8.09 11.93; Al57 4.28 6.06 12.15; Al58 7.14 2.01 12.12; Al59 7.15 6.06 12.12; Al60 4.28 10.11 12.13; Al62 7.15 10.11 12.13; Al64 4.28 2.02 12.14; Ru65 4.97 6.13 16.48; C66 5.66 7.83 17.64; C67 6.40 7.79 16.42; C68 7.89 7.76 16.25; C69 8.49 9.17 16.27; C70 5.46 7.95 15.35; C71 4.15 8.07 15.90; C72 4.27 8.00 17.32; H73 6.07 7.75 18.63; H74 8.34 7.15 17.04; H75 8.13 7.28 15.30; H76 8.06 9.78 15.47; H77 9.57 9.14 16.12; H78 8.29 9.68 17.22; H79 5.71 7.99 14.30; H80 3.23 8.20 15.34; H81 3.46 8.06 18.03; C82 5.30 4.17 15.51; C83 5.93 4.17 16.79; C84 7.37 3.89 17.09; C85 8.28 3.97 15.87; C86 4.90 4.38 17.76; C87 3.65 4.51 17.08; C88 3.90 4.38 15.69; H89 5.80 4.04 14.56; H90 7.72 4.57 17.87; H91 7.44 2.88 17.52; H92 8.21 4.95 15.39; H93 8.01 3.22 15.12; H94 9.32 3.80 16.14; H95 5.05 4.43 18.83; H96 2.69 4.66 17.55; H97 3.15 4.41 14.90"}, "reactions": [{"sort": "scission of one of its C–H bonds", "equation": "Ru(EtCp)₂ → C₁₄H₁₇Ru* + H*, by C–H scission", "reacting_bonds": {"where_the_path's_search_began": "at a C bonded to two C, one H and one Ru, over one Ni atom", "bonds_to_break": ["C71–H80"], "pairs_that_the_search_drew_together": ["H80–Ni52", "C71–Ni52"]}, "outcome": "One saddle was found on the path. DFT relaxed another start to a lower form of the product than the path's end, and that gives the reaction energy. No way to it was joined.", "doubts": ["Some of these results are doubtful; see the notes after them."], "values": [{"quantity": "barrier, from the bound molecule to the highest saddle", "eV": {"r²SCAN+rVV10": 0.77, "optB88-vdW": 1.04, "rev-vdW-DF2": 0.88, "RPBE": 1.25, "r²SCAN+rVV10 on a finer k-mesh": 0.8}, "agreement": "The slab's 3 methods with dispersion span 0.27 eV, or 35% of r²SCAN+rVV10's value."}, {"quantity": "energy of the highest saddle, from the reactants apart", "eV": {"r²SCAN+rVV10": -0.16, "optB88-vdW": -0.05, "rev-vdW-DF2": 0.02, "RPBE": 1.64, "r²SCAN+rVV10 on a finer k-mesh": -0.12}, "agreement": "The slab's 3 methods with dispersion lie on both sides of zero, and span 0.18 eV, or 112% of r²SCAN+rVV10's value. RPBE, without dispersion, has the opposite sign to r²SCAN+rVV10."}, {"quantity": "reaction energy with all the products on the surface, from the reactants apart", "eV": {"r²SCAN+rVV10": -0.88, "optB88-vdW": -0.71, "rev-vdW-DF2": -0.64, "RPBE": 1.04, "r²SCAN+rVV10 on a finer k-mesh": -0.86}, "agreement": "The slab's 3 methods with dispersion agree on the sign, and span 0.24 eV, or 27% of r²SCAN+rVV10's value. RPBE, without dispersion, has the opposite sign to r²SCAN+rVV10."}], "states": [{"state": "the path's start", "is": "a minimum", "energy_eV": -0.92, "lengths_Å": {"C71–H80": 1.08, "H80–Ni52": 3.23, "C71–Ni52": 4.02}, "bonded_neighbours_Å": {"Ni52": "Al44 2.38, Al42 2.38, Al58 2.48, Al63 2.48, Al57 2.48, Al60 2.48", "C71": "H80 1.08, C70 1.43, C72 1.43, Ru65 2.19", "H80": "C71 1.08"}, "bader_charges_e": {"Ni52": -1.81, "C71": -0.12, "H80": 0.05, "sum over the atoms from the gas": -0.05}, "work_function_eV": 4.22, "dipole_e_Å": 0.41}, {"state": "the saddle", "is": "a saddle", "energy_eV": -0.16, "lengths_Å": {"C71–H80": 1.69, "H80–Ni52": 1.52, "C71–Ni52": 1.97}, "imaginary_wavenumber_per_cm": 666, "bonded_neighbours_Å": {"Ni52": "H80 1.52, C71 1.97, Al60 2.49, Al63 2.51, Al57 2.52, Al58 2.53, Al44 2.54, Al42 2.54", "C71": "C72 1.45, C70 1.45, Ni52 1.97, Ru65 2.26", "H80": "Ni52 1.52"}, "bader_charges_e": {"Ni52": -1.17, "C71": -0.41, "H80": -0.12, "sum over the atoms from the gas": -0.4}, "work_function_eV": 3.45, "dipole_e_Å": 0.81}, {"state": "the path's end", "is": "a minimum", "energy_eV": -0.47, "lengths_Å": {"C71–H80": 2.58, "H80–Ni52": 1.57, "C71–Ni52": 2.05}, "bonded_neighbours_Å": {"Ni52": "H80 1.57, C71 2.05, Al60 2.45, Al58 2.49, Al63 2.55, Al57 2.56, Al44 2.61, Al42 2.64", "C71": "C70 1.46, C72 1.46, Ni52 2.05, Al60 2.13, Ru65 2.22", "H80": "Ni52 1.57, Al57 1.90, Al63 1.98"}, "bader_charges_e": {"Ni52": -0.73, "C71": -0.69, "H80": -0.64, "sum over the atoms from the gas": -1.2}, "work_function_eV": 3.6, "dipole_e_Å": 0.73, "other_bonds_since_the_reactants": "Al57–H80, Al60–C71 and Al63–H80 formed"}, {"state": "the products together on the surface", "bonded_neighbours_Å": {"Ni52": "H80 1.67, Al42 2.36, Al44 2.43, Al58 2.47, Al63 2.49, Al57 2.54, Al60 2.54, Ni50 2.68", "C71": "C72 1.45, C70 1.46, Ni54 1.92, Ru65 2.24", "H80": "Ni52 1.67, Ni50 1.68, Al63 2.01"}, "bader_charges_e": {"Ni52": -1.55, "C71": -0.44, "H80": -0.45}, "work_function_eV": 3.61, "dipole_e_Å": 0.72}], "vibrations_at_its_top": {"method": "r²SCAN+rVV10, harmonic, with imaginary wavenumbers written as negative", "moving_atoms": "C14H18Ru", "zero_point_energy_less_the_reactants_eV": -0.21, "wavenumbers_per_cm": [3223, 3202, 3200, 3193, 3174, 3171, 3139, 3096, 3093, 3093, 3086, 3052, 3029, 3016, 3014, 3013, 2981, 1580, 1499, 1495, 1489, 1482, 1479, 1475, 1472, 1464, 1413, 1400, 1396, 1390, 1390, 1377, 1358, 1333, 1328, 1291, 1283, 1248, 1243, 1222, 1217, 1177, 1087, 1073, 1070, 1067, 1058, 1054, 1047, 1040, 1029, 987, 983, 921, 916, 909, 877, 871, 859, 846, 840, 837, 833, 815, 792, 784, 680, 643, 619, 609, 596, 576, 486, 455, 438, 407, 387, 380, 356, 352, 332, 272, 259, 231, 228, 217, 184, 151, 135, 106, 82, 71, 67, 63, 35, 22, 18, 16, -667]}, "positions_Å": {"the saddle": "Ni52 8.58 0.01 12.18; Ru65 8.67 -0.59 15.83; C66 8.53 1.55 16.16; C67 9.91 1.19 16.07; C68 10.99 1.45 17.07; C69 11.68 2.78 16.80; C70 10.12 0.65 14.77; C71 8.89 0.72 14.00; C72 7.89 1.22 14.92; H73 8.04 1.99 17.02; H74 10.56 1.44 18.08; H75 11.72 0.64 17.03; H76 12.12 2.79 15.80; H77 12.47 2.98 17.52; H78 10.96 3.61 16.84; H79 11.06 0.28 14.39; H80 8.41 -0.81 13.45; H81 6.84 1.35 14.71; C82 8.74 -2.79 15.67; C83 9.47 -2.39 16.83; C84 10.90 -2.69 17.15; C85 11.81 -2.78 15.93; C86 8.55 -1.70 17.68; C87 7.26 -1.70 17.06; C88 7.38 -2.37 15.81; H89 9.13 -3.33 14.82; H90 11.27 -1.93 17.84; H91 10.93 -3.64 17.70; H92 11.82 -1.84 15.38; H93 11.49 -3.56 15.23; H94 12.84 -3.02 16.23; H95 8.79 -1.27 18.64; H96 6.36 -1.25 17.46; H97 6.58 -2.54 15.10", "the products together on the surface": "Ni50 5.77 0.00 11.98; Ni52 8.45 0.00 11.95; Ni54 11.44 -0.05 12.12; Al63 7.14 -2.11 12.11; Ru65 11.53 -0.84 15.65; C66 11.01 1.21 16.13; C67 12.44 1.08 16.09; C68 13.41 1.40 17.17; C69 14.04 2.78 16.95; C70 12.78 0.70 14.76; C71 11.58 0.59 13.93; C72 10.49 0.90 14.84; H73 10.44 1.47 17.01; H74 12.92 1.36 18.14; H75 14.20 0.64 17.18; H76 14.56 2.82 16.00; H77 14.76 3.02 17.74; H78 13.27 3.56 16.94; H79 13.78 0.49 14.42; H80 7.13 -0.27 12.94; H81 9.44 0.86 14.59; C82 11.66 -3.03 15.33; C83 12.66 -2.61 16.26; C84 14.14 -2.77 16.10; C85 14.61 -4.21 16.32; C86 11.97 -2.05 17.39; C87 10.57 -2.11 17.13; C88 10.38 -2.71 15.85; H89 11.86 -3.52 14.38; H90 14.43 -2.46 15.09; H91 14.66 -2.10 16.79; H92 14.12 -4.88 15.60; H93 15.68 -4.29 16.16; H94 14.37 -4.56 17.33; H95 12.44 -1.64 18.27; H96 9.79 -1.75 17.79; H97 9.43 -2.91 15.37"}, "notes_on_the_results": {"doubts": ["In the saddle the molecule comes within 2.8 Å of its periodic image, so the values are those of a crowded layer."]}}, {"sort": "scission of its Ru–EtCp bond", "equation": "Ru(EtCp)₂ → Ru(EtCp)* + EtCp*", "reacting_bonds": {"where_the_path's_search_began": "over one Al atom", "bonds_to_break": ["Ru65–C66", "Ru65–C67", "Ru65–C70", "Ru65–C71", "Ru65–C72"], "pairs_that_the_search_drew_together": ["Ru65–Al60", "C66–Al60"]}, "outcome": "Two saddles were found on the path. Another proposed path has a saddle 0.41 eV lower in r²SCAN+rVV10, but was passed over, as its product was poorer or its other stages higher or not found. The product has a lower form, which a learned potential found and DFT relaxed, and the way to it wasn't calculated. The reaction energy is that form's.", "doubts": ["Some of these results are doubtful; see the notes after them."], "values": [{"quantity": "barrier, from the bound molecule to the highest saddle", "eV": {"r²SCAN+rVV10": 1.98, "optB88-vdW": 1.91, "rev-vdW-DF2": 1.91, "RPBE": 2.31, "r²SCAN+rVV10 on a finer k-mesh": 1.99}, "agreement": "The slab's 3 methods with dispersion span 0.07 eV, or 4% of r²SCAN+rVV10's value."}, {"quantity": "energy of the highest saddle, from the reactants apart", "eV": {"r²SCAN+rVV10": 1.05, "optB88-vdW": 0.82, "rev-vdW-DF2": 1.05, "RPBE": 2.69, "r²SCAN+rVV10 on a finer k-mesh": 1.07}, "agreement": "The slab's 3 methods with dispersion agree on the sign, and span 0.23 eV, or 22% of r²SCAN+rVV10's value. RPBE, without dispersion, has the same sign as r²SCAN+rVV10."}, {"quantity": "reaction energy with all the products on the surface, from the reactants apart", "eV": {"r²SCAN+rVV10": -0.51, "optB88-vdW": -0.4, "rev-vdW-DF2": -0.26, "RPBE": 1.97, "r²SCAN+rVV10 on a finer k-mesh": -0.48}, "agreement": "The slab's 3 methods with dispersion agree on the sign, and span 0.25 eV, or 49% of r²SCAN+rVV10's value. RPBE, without dispersion, has the opposite sign to r²SCAN+rVV10."}], "notes": ["Where two minima follow each other on the path, the saddle between them wasn't located. They can differ in conformation or in bonding."], "states": [{"state": "saddle 1", "is": "a saddle", "energy_eV": 1.05, "lengths_Å": {"Ru65–C66": 2.23, "Ru65–C67": 2.42, "Ru65–C70": 2.74, "Ru65–C71": 2.68, "Ru65–C72": 2.32, "Ru65–Al60": 2.99, "C66–Al60": 3.68}, "imaginary_wavenumber_per_cm": 187, "bonded_neighbours_Å": {"Al60": "Ni54 2.49, Ni53 2.50, Ni55 2.51, Ni52 2.52, Ni37 2.69, Ni39 2.71, Al58 2.84, Al62 2.87, Al45 3.07, Al44 3.08, Ru65 2.99", "Ru65": "8 C at 2.14 to 2.42, Al60 2.99", "C66": "H73 1.08, C67 1.42, C72 1.43, Ru65 2.23", "C67": "C66 1.42, C70 1.44, C68 1.50, Ru65 2.42", "C70": "H79 1.08, C71 1.39, C67 1.44", "C71": "H80 1.08, C70 1.39, C72 1.43", "C72": "H81 1.08, C66 1.43, C71 1.43, Ru65 2.32"}, "bader_charges_e": {"Al60": 1.47, "Ru65": 0.47, "C66": -0.18, "C67": -0.11, "C70": -0.07, "C71": -0.05, "C72": -0.15, "sum over the atoms from the gas": 0.0}, "work_function_eV": 3.23, "dipole_e_Å": 0.92}, {"state": "the settled product", "bonded_neighbours_Å": {"Al60": "Ni52 2.41, Ni54 2.44, Ni55 2.49, Ni53 2.55, Ni37 2.55, Ni39 2.56, C72 2.41, C71 2.47, Al58 2.88, Al62 2.91, Al44 2.95, Al45 3.00", "Ru65": "C87 2.17, C86 2.18, C88 2.20, C83 2.21, C82 2.23, Ni52 2.35, Al63 2.55, Al57 2.62", "C66": "H73 1.09, C67 1.43, C72 1.46, Ni53 2.14", "C67": "C70 1.39, C66 1.43, C68 1.49", "C70": "H79 1.07, C67 1.39, C71 1.41", "C71": "H80 1.08, C70 1.41, C72 1.42, Al60 2.47", "C72": "H81 1.12, C71 1.42, C66 1.46, Ni55 2.23, Al60 2.41"}, "bader_charges_e": {"Al60": 1.83, "Ru65": -0.38, "C66": -0.17, "C67": -0.04, "C70": -0.05, "C71": -0.21, "C72": -0.34}, "work_function_eV": 3.49, "dipole_e_Å": 0.79}], "notes_on_the_results": {"doubts": ["In saddle 1 the molecule comes within 2.5 Å of its periodic image, so the values are those of a crowded layer."]}}], "rates": {"about": "Rates are by transition-state theory, from each named method's energies on r²SCAN+rVV10's structures, with a value for each temperature. The spread is the range of the methods' logarithms. rev-vdW-DF2 and optB88-vdW are close kin, so their agreement shows little. Gases are ideal, with their translation, rigid rotation, symmetry number and spin. Calculated vibrations are r²SCAN+rVV10's harmonic ones, of the whole molecule and of the surface's light atoms that it engages. A small imaginary one counts as real, and any under 50 cm⁻¹ is raised to that. Estimated vibrations come from a rule of ours, which turns a gas's rigid motions into soft vibrations and is fitted to calculated ones, so their prefactors are only typical ones. On 919 calculated states, most of them outside that fit, it misses the free energy's thermal part by 12% on average (about 13-fold in a rate at 280 °C), and by far more with bulky ligands, so it's shifted to match a like calculated state where there is one. Every site is taken to cover 0.2 nm², to match the calculated one, to ignore its neighbours and to trap each molecule that strikes it while it's empty. Desorption follows from that by detailed balance. “At once” marks a constant over kT/h, about 10¹³ s⁻¹, where this theory fails and no spread is given. A reaction's rate is how fast an unreacted site is converted for good, if that were its only reaction. A product can fall back until its by-product leaves, or until a further step uses it up, which is assumed to take a second. Only the time that a site spends unreacted is counted, so a rate can exceed that step's. An H atom that splits off an arriving molecule on a metal is assumed not to return. The rate includes the wait for a molecule, so it can't exceed the collisions, and methods that all reach that limit may still differ on the barrier. Tunnelling, other conformers and a weakly bound molecule's free gliding are left out, so the spread isn't the whole error. These are single steps on an ideal face, and not rates of growth.", "celsius": [150, 250, 350, 450], "gas_pressure_Pa": 10, "log10_collisions_with_a_site_per_second": [4.2, 4.1, 4.1, 4.1], "the_whole_molecule": {"vibrations": "calculated", "entropy_of_adsorption_J_per_mol_K_at_250_C_and_1_bar": -172, "desorption": {"log10_prefactor_per_second_at_250_C": 16.9, "arrhenius_activation_energy_eV_at_250_C": {"r²SCAN+rVV10": 0.84, "rev-vdW-DF2": 0.78, "optB88-vdW": 1.01}, "log10_rate_constant_per_second": {"r²SCAN+rVV10": [6.8, 8.8, 10.1, 11.0], "rev-vdW-DF2": [7.6, 9.4, 10.6, 11.4], "optB88-vdW": [4.9, 7.2, 8.7, 9.8], "spread": [2.7, 2.2, 1.9, 1.6]}}, "log10_share_of_sites_taken_if_it_did_not_react": {"r²SCAN+rVV10": [-2.7, -4.6, -6.0, -6.9], "rev-vdW-DF2": [-3.5, -5.3, -6.5, -7.4], "optB88-vdW": [-0.8, -3.1, -4.6, -5.8], "spread": [2.7, 2.2, 1.9, 1.6]}}, "reactions": [{"equation": "Ru(EtCp)₂ → C₁₄H₁₇Ru* + H*, by C–H scission", "note": "By r²SCAN+rVV10 at 150 °C its H could return within a second, so its rate holds only if that H is carried off.", "vibrations": "calculated", "over_its_transition_state_from_the_bound_molecule": {"log10_prefactor_per_second_at_250_C": 12.7, "arrhenius_activation_energy_eV_at_250_C": {"r²SCAN+rVV10": 0.63, "rev-vdW-DF2": 0.74, "optB88-vdW": 0.9}, "log10_rate_constant_per_second": {"r²SCAN+rVV10": [5.2, 6.6, 7.6, 8.3], "rev-vdW-DF2": [3.9, 5.6, 6.7, 7.6], "optB88-vdW": [1.9, 4.0, 5.4, 6.4], "spread": [3.3, 2.6, 2.2, 1.9]}}, "log10_reverse_rate_constant_per_second": {"r²SCAN+rVV10": [4.6, 6.2, 7.3, 8.1], "rev-vdW-DF2": [5.4, 6.8, 7.8, 8.6], "optB88-vdW": [5.2, 6.7, 7.7, 8.5], "spread": [0.8, 0.6, 0.5, 0.5]}, "log10_chance_that_a_colliding_molecule_reacts_before_it_leaves": {"r²SCAN+rVV10": [-1.6, -2.1, -2.4, -2.6], "rev-vdW-DF2": [-3.7, -3.9, -3.9, -3.9], "optB88-vdW": [-2.9, -3.2, -3.4, -3.4], "spread": [2.1, 1.8, 1.5, 1.3]}, "log10_rate_per_site_per_second_if_it_were_the_only_reaction": {"r²SCAN+rVV10": [2.6, 2.0, 1.6, 1.4], "rev-vdW-DF2": [0.4, 0.3, 0.2, 0.2], "optB88-vdW": [1.2, 0.9, 0.7, 0.6], "spread": [2.2, 1.7, 1.4, 1.2]}}, {"equation": "Ru(EtCp)₂ → Ru(EtCp)* + EtCp*", "note": "By r²SCAN+rVV10 at 350 °C its product mostly falls back, so its rate rests on the assumed further step, and would be higher if that is quicker, as when its parts move apart on the metal or one of them desorbs.", "vibrations": "calculated and estimated", "over_its_transition_state_from_the_bound_molecule": {"log10_prefactor_per_second_at_250_C": 12.7, "log10_rate_constant_per_second": {"r²SCAN+rVV10": [-9.8, -5.5, -2.6, -0.5], "rev-vdW-DF2": [-9.0, -4.9, -2.0, 0.0], "optB88-vdW": [-9.1, -4.9, -2.1, 0.0], "spread": [0.8, 0.6, 0.6, 0.5]}}, "log10_rate_per_site_per_second_if_it_were_the_only_reaction": {"r²SCAN+rVV10": [-12.5, -10.2, -9.4, -9.8], "rev-vdW-DF2": [-12.4, -11.0, -11.3, -11.6], "optB88-vdW": [-9.9, -9.6, -10.2, -10.6], "spread": [2.6, 1.4, 1.9, 1.8]}}]}, "notes_on_the_results": {"doubts": ["The bound molecule comes within 2.9 Å of its periodic image, so its energy includes that contact."]}, "run_times": ["placing of the adsorbate's starts, by geometry alone: 5 s on 4 vCPUs (AMD EPYC).", "relaxations with a learned potential, and not DFT, 2 runs (97 atoms): 2 to 40 s each on one shared H100.", "anneals by molecular dynamics, and relaxations with a learned potential, and not DFT, 3 runs (97 atoms): 50 to 64 s each on one shared H100.", "search for poses with the learned potential PET-MAD-S 1.6.0 and D3 (97 atoms): 1,509 s on 16 vCPUs (Intel Xeon).", "r²SCAN+rVV10 relaxation, with the learned potential PET-MAD choosing the steps, 10 runs (64 to 97 atoms): 59 to 777 s each on 16 vCPUs (AMD EPYC, Intel Xeon).", "r²SCAN+rVV10 single point, with a search for lower electronic states, 13 runs (64 to 97 atoms): 406 to 1,858 s each on 16 vCPUs (AMD EPYC, Intel Xeon).", "r²SCAN+rVV10 relaxation of a molecule in the DFT code, with the learned potential PET-MAD choosing the steps (33 atoms): 253 s on 16 vCPUs (AMD EPYC).", "r²SCAN+rVV10 single point of a molecule in the DFT code, with a search for lower electronic states, 2 runs (33 atoms): 33 to 35 s each on 16 vCPUs (AMD EPYC).", "search for the step's paths with the learned potential PET-MAD and D3(BJ), 2 runs (97 atoms): 1,432 to 12,194 s each on 16 vCPUs (AMD EPYC, Intel Xeon).", "r²SCAN+rVV10 search for saddles and their ends in the DFT code, with the learned potential PET-MAD choosing the steps, 2 runs (97 atoms): 3,480 to 10,446 s each on 32 vCPUs (Intel Xeon).", "rev-vdW-DF2 single point, with a search for lower electronic states, 4 runs (64 to 97 atoms): 198 to 781 s each on 16 vCPUs (AMD EPYC, Intel Xeon).", "optB88-vdW single point, with a search for lower electronic states, 4 runs (64 to 97 atoms): 169 to 2,058 s each on 16 vCPUs (AMD EPYC, Intel Xeon).", "RPBE single point, with a search for lower electronic states, 4 runs (64 to 97 atoms): 152 to 419 s each on 16 vCPUs (AMD EPYC, Intel Xeon).", "r²SCAN+rVV10 single point, with a search for lower electronic states, 4 runs (64 to 97 atoms): 387 to 1,822 s each on 32 vCPUs (AMD EPYC, Intel Xeon).", "rev-vdW-DF2 single point of a molecule in the DFT code, with a search for lower electronic states (33 atoms): 31 s on 16 vCPUs (Intel Xeon).", "optB88-vdW single point of a molecule in the DFT code, with a search for lower electronic states (33 atoms): 23 s on 16 vCPUs (AMD EPYC).", "RPBE single point of a molecule in the DFT code, with a search for lower electronic states (33 atoms): 12 s on 16 vCPUs (AMD EPYC).", "rev-vdW-DF2 single points on 4 structures in the DFT code, with a search for lower electronic states (97 atoms): 1,528 s on 16 vCPUs (Intel Xeon).", "optB88-vdW single points on 4 structures in the DFT code, with a search for lower electronic states (97 atoms): 3,402 s on 16 vCPUs (Intel Xeon).", "RPBE single points on 4 structures in the DFT code, with a search for lower electronic states (97 atoms): 2,398 s on 16 vCPUs (Intel Xeon).", "r²SCAN+rVV10 single points on 4 structures in the DFT code, with a search for lower electronic states (97 atoms): 2,937 s on 32 vCPUs (Intel Xeon).", "rev-vdW-DF2 single points on 3 structures in the DFT code, with a search for lower electronic states (97 atoms): 1,820 s on 16 vCPUs (Intel Xeon).", "optB88-vdW single points on 3 structures in the DFT code, with a search for lower electronic states (97 atoms): 764 s on 16 vCPUs (AMD EPYC).", "RPBE single points on 3 structures in the DFT code, with a search for lower electronic states (97 atoms): 1,622 s on 16 vCPUs (Intel Xeon).", "r²SCAN+rVV10 single points on 3 structures in the DFT code, with a search for lower electronic states (97 atoms): 1,958 s on 32 vCPUs (AMD EPYC).", "r²SCAN+rVV10 force constants by finite differences in the DFT code, 13 runs (33 to 97 atoms): 1,496 to 7,185 s each on 16 vCPUs (AMD EPYC, Intel Xeon)."]}